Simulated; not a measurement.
{"step": "CH3OH* + F* → CH3O* + HF*", "covered_by": "F*, 10 in the cell, or 9.9 a nm²", "face": "Rh(111)", "about": "Part of a network of reactions for the thermal atomic layer deposition of Rh on itself. The slab was cut from the crystal at rev-vdW-DF2's lattice (a = 3.811 Å), and is 6.6 Å thick, with its lowest 50% of atoms held. In rev-vdW-DF2's tests of this slab with Cl, CO and an adatom, a finer k-mesh than the energies' moved an energy of adsorption by up to 0.01 eV (0.6%), a wider cell (where the site was the same) by 0.04 eV (2.1%), and more held layers by 0.06 eV (3.0%), where the percentages are of those energies' mean size. The clean slab has no moment in rev-vdW-DF2, but r²SCAN+rVV10 has a magnetic state that is 3 meV an atom lower, which isn't used.", "method": "Plane-wave PAW DFT in our DFT code. rev-vdW-DF2 made the structures and vibrations, from starts that learned potentials proposed, and r²SCAN+rVV10, optB88-vdW and RPBE are single points on those structures. optB88-vdW is close kin to rev-vdW-DF2, so their agreement shows little. RPBE has no dispersion, so it binds large fragments too weakly, to the slab and to each other. A star marks what is adsorbed. Energies are electronic, with no zero-point energy unless they say so. PET-MAD ran with D3 dispersion. The slab is Rh64, with its lowest 32 atoms held, in a cell of 1.01 nm² by 25 Å, with a dipole correction. Its k-mesh is 2×2 shifted for structures and 3×3 shifted for energies, which are extrapolated from a Gaussian smearing of 0.2 eV. Each energy had a search for lower electronic states. rev-vdW-DF2's also tested for a magnet, and the other methods have spin only where it found one. In a bond or a structure the slab's atoms are marked (s) and the layer's (l), and z is from the slab's highest atom under the layer alone. Atoms count as bonded within 1.22 times the sum of their covalent radii plus 0.1 Å, and hollows of different stacking aren't told apart. Wavenumbers are with the slab held still, so by the reduced mass the stretch of a bond to one of its atoms is too low, by up to about half where that atom is much the lighter. The layer is held still too, so the stretch of a heavy atom's bond to one of its light atoms can be several times too low. The layer's copies are spectators, and whatever the equation names is added to them. Every structure has that same count, which stay whole on the slab but are arranged anew, and its energy is taken against the layer alone, as its own search arranged it, which needn't be the lowest way. What is added can squeeze the spectators into the rest of a small cell, which can cost more than on a wide face at this coverage. Only a metal atom that is added, bare or in a complex, may bond to spectators, and not if one of its ligands is their like. Any other bond to one counts as another species, and so as another step. Whether such a layer would form, or last at a process's temperature, isn't tested here. Each reactant and product is at its lowest found, in a cell of its own with the whole layer.", "the_layer_alone_in_rev-vdW-DF2": {"copies_by_their_bonds": {"F to 2 Rh": 4, "F to 1 Rh": 3, "F to 3 Rh": 3}}, "search": "The learned potential PET-MAD began 18 scans and 40 guesses with the bonds half made, tried tops in 112 further arrangements of the spectators, and refined the lowest. DFT tried 3 of its lowest paths, and a lower one may exist. Moves between sites, of the spectators too, are taken to be faster than the step.", "known_errors": ["Against 15 barriers of small molecules on Ru, Rh, Ir and NiAl, derived from measurements (three are those of functionals that match molecular beams, one of them RPBE), the mean absolute error was 0.41 eV (46% of the mean size) in rev-vdW-DF2, 0.50 (55%) in r²SCAN+rVV10, 0.35 (39%) in optB88-vdW and 0.16 (18%) in RPBE. On average rev-vdW-DF2 put the 7 from the gas 0.56 eV (77%) too low, the 5 splittings on the surface 0.29 eV (31%) too low and the 3 recombinations 0.28 eV (22%) too high. In rev-vdW-DF2, 29 differences between them of over 0.2 eV (0.87 on average) were 58% off, and 86% had the right sign. So rev-vdW-DF2 missed our pass mark (0.2 eV and 25%, with differences under 50% off and 85% right in sign). RPBE met it. Trends between faces are barely tested. No measured case had a halogen, a precursor or a large ligand, or was on Mo or a silicide.", "That check is of clean faces. Among spectators only two values were checked, water's binding among O on Ru and CO's barrier to burning among O on Rh (with 0.44 of a layer, against the measured 0.5), and the mean absolute error was 0.18 eV (20% of the mean size) in rev-vdW-DF2, 0.33 (37%) in r²SCAN+rVV10, 0.18 (21%) in optB88-vdW and 0.27 (30%) in RPBE. These are too few for a pass.", "A lower arrangement may exist. A fragment that is no step's reactant has seldom had such a start.", "Of 161 random states and tops on covered faces, a search twice as long from another seed found one lower by over 0.1 eV for 29 (18%), by 1.12 eV at most, and only a higher one for 25. It found one for 1 of the 2 that had none.", "In 14 random cases with no spin in the narrower cells, VASP's r²SCAN+rVV10 gave the saddles' heights over their two ends within 0.008 eV of this program's on average (1.0% of their mean size), and 0.04 eV at worst."], "outcome": "The top is a saddle that was converged on DFT's forces, with a negative curvature along its mode. DFT relaxations from its two sides gave the structures before and after it. Those could stop at 0.05 eV/Å, so either may be a shelf and no true minimum.", "top_above_the_reactants_eV": {"covered": {"rev-vdW-DF2": 0.75, "r²SCAN+rVV10": 0.87, "optB88-vdW": 0.77, "RPBE": 0.79, "range": "0.12 eV, 15% of their mean size (0.12 eV without RPBE)"}, "clean": {"rev-vdW-DF2": 0.09, "r²SCAN+rVV10": 0.19, "optB88-vdW": 0.11, "RPBE": 0.07}}, "top_above_the_products_eV": {"covered": {"rev-vdW-DF2": 1.25, "r²SCAN+rVV10": 1.39, "optB88-vdW": 1.25, "RPBE": 1.15, "range": "0.24 eV, 19% of their mean size (0.14 eV without RPBE)"}, "clean": {"rev-vdW-DF2": 0.08, "r²SCAN+rVV10": 0.02, "optB88-vdW": 0.06, "RPBE": 0.16}}, "reaction_energy_eV": {"covered": {"rev-vdW-DF2": -0.5, "r²SCAN+rVV10": -0.52, "optB88-vdW": -0.48, "RPBE": -0.36, "range": "0.16 eV, 34% of their mean size (0.04 eV without RPBE)", "signs": "agree"}, "clean": {"rev-vdW-DF2": 0.02, "r²SCAN+rVV10": 0.17, "optB88-vdW": 0.05, "RPBE": -0.09}}, "rise_of_the_top_from_the_clean_face_eV": {"rev-vdW-DF2": 0.44, "r²SCAN+rVV10": 0.5, "optB88-vdW": 0.42, "RPBE": 0.82, "range": "0.40 eV, 73% of their mean size (0.08 eV without RPBE)", "signs": "agree"}, "rates": {"about": "By transition-state theory, at kT/h over the highest in free energy of the top and the two sides, with no tunnelling, diffusion or count of equivalent paths. Where two fragments meet, a constant is per site, and is to be multiplied by both coverages. The adsorbate's atoms vibrate harmonically on a rigid slab, with imaginary modes and those under 50 cm⁻¹ raised to that, which understates the entropy of what is loosely bound. They leave out the layer's own vibrations and the entropy of its arrangements.", "°C": [200, 300, 400], "forward": {"rev-vdW-DF2_zero_point_change_to_the_top_eV": -0.09, "rev-vdW-DF2_prefactor_over_the_top_at_300_°C_per_s": "1.7e+13", "log10_rate_constant_per_s": {"rev-vdW-DF2": [6.1, 7.4, 8.4], "r²SCAN+rVV10": [4.9, 6.4, 7.5], "optB88-vdW": [5.9, 7.2, 8.2], "RPBE": [5.7, 7.1, 8.1], "range": [1.2, 1.0, 0.9], "range_without_RPBE": [1.2, 1.0, 0.9]}}, "backward": {"rev-vdW-DF2_zero_point_change_to_the_top_eV": -0.03, "rev-vdW-DF2_prefactor_over_the_top_at_300_°C_per_s": "9.6e+13", "log10_rate_constant_per_s": {"rev-vdW-DF2": [0.9, 3.3, 4.9], "r²SCAN+rVV10": [-0.6, 2.0, 3.9], "optB88-vdW": [0.9, 3.2, 4.9], "RPBE": [1.9, 4.1, 5.7], "range": [2.5, 2.1, 1.8], "range_without_RPBE": [1.5, 1.3, 1.0]}}}, "in_rev-vdW-DF2": {"apart": {"CH3OH*": "O to 1 Rh", "F*": "F to 1 Rh", "CH3O*": "O to 3 Rh", "HF*": "F to 1 Rh"}, "along_the_path": {"before": {"eV_against_the_top_on_the_structures_mesh": -0.65, "parting_O5–H6_Å": 1.02, "forming_H6–F7_Å": 1.5, "bonded": "O to 1 Rh; F to 1 Rh"}, "top": {"eV_against_the_top_on_the_structures_mesh": 0.0, "parting_O5–H6_Å": 1.92, "forming_H6–F7_Å": 0.97, "bonded": "O to 1 Rh; F to 1 Rh"}, "after": {"eV_against_the_top_on_the_structures_mesh": -0.24, "parting_O5–H6_Å": 2.77, "forming_H6–F7_Å": 1.05, "bonded": "O to 1 Rh; F to 1 Rh"}}, "at_the_top": {"bonds_to_the_slab_Å": {"O5–Rh(s)": [1.93], "F7–Rh(s)": [2.2]}, "own_bonds_Å": {"C1–H2": 1.1, "C1–H3": 1.1, "C1–H4": 1.1, "C1–O5": 1.43, "H6–F7": 0.97}, "bader_charge_e": -0.14, "bader_charges_e": {"C1": 0.43, "H2": 0.06, "H3": 0.08, "H4": 0.1, "O5": -0.86, "H6": 0.72, "F7": -0.66}, "work_function_eV": {"the_layer_alone": 7.8, "with_it": 7.14}, "wavenumbers_cm-1": "609i 52i 86 136 184 202 241 266 284 451 910 937 1056 1088 1375 1384 1392 2911 2980 3022 3249", "to_the_nearest_spectators_Å": ["H6–F(l) 1.86", "H4–F(l) 2.04", "F7–F(l) 2.62"], "structure_Å": "C1 0.00 0.00 2.98; H2 -0.55 0.25 3.90; H3 0.63 -0.89 3.15; H4 0.62 0.86 2.70; O5 -1.00 -0.30 2.01; H6 -1.41 -2.14 2.33; F7 -2.27 -2.57 2.17; Rh(s) -1.00 -0.17 0.08; Rh(s) -2.38 -2.53 -0.03; F(l) 0.30 -2.71 1.91; F(l) -0.09 2.55 1.81; F(l) -3.81 -4.67 1.85"}}, "notes": ["HF* is bound differently on the clean face (no bond to the slab), so the two faces' values are of unlike states."], "notes_on_the_results": {"doubts": ["In rev-vdW-DF2 2 of 5 starts of HF* didn't stay as they were. The lowest of those bonded to a spectator, or changed or pushed off one, 0.00 eV above the given state."]}, "run_times": ["a search for a fragment's layers with the learned potential PET-MAD (88 atoms): 1,709 s on 16 vCPUs (AMD EPYC).", "anneals by molecular dynamics, and relaxations with a learned potential, and not DFT (74 atoms): 104 s on one shared H100.", "relaxations with a learned potential, and not DFT (74 atoms): 1 s on one shared H100.", "rev-vdW-DF2 relaxation of a slab in our DFT code, 4 runs (74 atoms): 43 to 80 s each on 16 vCPUs (AMD EPYC).", "rev-vdW-DF2 single point on a slab in our DFT code, with a search for lower electronic states, 4 runs (74 to 81 atoms): 21 to 682 s each on 16 vCPUs (AMD EPYC, Intel Xeon).", "a search for a fragment's poses with the learned potential PET-MAD (70 atoms): 238 s on 16 vCPUs (AMD EPYC).", "a search for a step's saddles with the learned potential PET-MAD, 2 runs (71 to 81 atoms): 1,173 to 1,792 s each on 16 vCPUs (AMD EPYC).", "a search for a fragment's poses among spectators with the learned potential PET-MAD (80 atoms): 345 s on 16 vCPUs (Intel Xeon).", "rev-vdW-DF2 search for a saddle and its ends in our DFT code, with the learned potential PET-MAD choosing the steps (81 atoms): 1,110 s on 16 vCPUs (Intel Xeon).", "r²SCAN+rVV10 single point on a slab in our DFT code, with a search for lower electronic states, 2 runs (74 to 81 atoms): 402 to 447 s each on 16 vCPUs (Intel Xeon).", "optB88-vdW single point on a slab in our DFT code, with a search for lower electronic states, 2 runs (74 to 81 atoms): 104 to 149 s each on 16 vCPUs (Intel Xeon).", "RPBE single point on a slab in our DFT code, with a search for lower electronic states, 2 runs (74 to 81 atoms): 83 to 95 s each on 16 vCPUs (Intel Xeon).", "rev-vdW-DF2 force constants of an adsorbate by finite differences in our DFT code, 2 runs (81 atoms): 297 to 1,891 s each on 16 vCPUs (AMD EPYC, Intel Xeon)."]}